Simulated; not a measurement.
{"formula": "YAu", "space_group": "Pm-3m", "property": "electron–phonon coupling and superconductivity", "method": {"name": "Harmonic phonons and their coupling to the electrons by linear response in r²SCAN, without spin–orbit coupling, and then the isotropic Eliashberg equations, with an assumed μ* of 0.13, the conventional value (arXiv:cond-mat/9604124), which we take at the phonons' root mean square energy", "program": "dft", "known_error": "In our tests on 39 superconductors it gave 0.3 to 5.5 times the measured transition temperature, and typically 1.3 times, on 20 its λ was typically 1.5 times the value inferred from experiment, and a few metals that hardly superconduct, or don't, got transitions of up to 12 K."}, "notes": ["The mesh of phonons stands for a supercell 15 Å wide. The electrons' smearing of 0.4 eV, with which the phonons were calculated, can hide a weak charge-density wave. For the sums over the Fermi surface, the phonons and their coupling were interpolated onto a much denser mesh.", "Spin–orbit coupling is left out, which may matter with Au.", "Our own script gets the gap at 0 K, which is Δ and not 2Δ, from the isotropic transition by Mitrović's fit, the coherence length from that gap, and the penetration depth from λ and the plasma energy, as means over directions for a crystal without defects.", "The remaining notes are on the crystal's structure and ground state.", "A real form can lie above another if it is made at high pressure or temperature. DFT can also misrank two forms, as r²SCAN puts rutile above anatase, and hcp Co above bcc."], "caution": "Some of these results are doubtful; see the notes after them.", "values": {"electron_phonon_coupling_lambda": 0.6, "lambda_by_the_element_that_moves": {"Y": 0.14, "Au": 0.45}, "three_lowest_branches_share_of_lambda_percent": 78, "most_strongly_coupled_share_of_the_zone_that_gives_half_of_lambda_percent": 28, "superconducting_temperature_K": 0.9, "superconducting_temperature_at_other_mu_star_K": {"0.10": 1.3, "0.16": 0.57}, "superconducting_temperature_anisotropic_K": 1.1, "superconducting_temperature_by_mcmillans_formula_K": 1.0, "superconducting_temperature_by_allen_and_dynes_formula_K": 1.1, "superconducting_gap_meV": 0.14, "gap_spread_percent": 81, "london_penetration_depth_nm": 45, "coherence_length_nm": 700, "sommerfeld_coefficient_with_phonon_enhancement_mJ_per_K2_per_mol_of_formula_units": 3.8, "states_of_both_spins_at_fermi_level_per_eV_per_atom": 0.51, "plasma_energy_eV": 5.5, "root_mean_square_fermi_speed_1e6_m_per_s": 0.73, "coupling_weighted_logarithmic_mean_phonon_energy_meV": 5.7, "coupling_weighted_root_mean_square_phonon_energy_meV": 8.7, "lambda_times_mean_square_phonon_energy_meV2": 45, "phonon_energy_below_which_half_of_lambda_lies_meV": 5.0, "highest_phonon_energy_meV": 22}, "structure": {"cell": {"a": 3.585}, "sites": [["Y", "1a", 0, 0, 0], ["Au", "1b", 0.5, 0.5, 0.5]], "relaxed_in": "r²SCAN", "starting_structure": "a measured one from the Crystallography Open Database"}, "ground_state": {"method": "r²SCAN", "program": "dft", "energy_above_hull_meV_per_atom": 41, "magnetic_order": "none"}, "notes_on_the_results": {"notes": ["A separate calculation in PBEsol, with spin–orbit coupling, found an imaginary harmonic phonon, of 2.2i meV. So the crystal may distort, or its softest phonons may depend much on the method or the meshes, and these values may be well off.", "The anisotropic transition temperature is from equations that let the gap vary over the Fermi surface, and follow the density of states away from the Fermi level. At a quarter of that temperature, the middle 90% of the states at the Fermi level have gaps of 0.07 to 0.20 meV, a spread of 81% of their mean.", "With an eighth of the points on the mesh for the Fermi surface, λ comes out 1% higher, and the transition within 0.1 K. The full mesh's density of states is within 3% of the converged one. The phonons' own mesh wasn't refined. At q = (0.5, 0, 0) and q = (0.5, 0.5, 0) in the reciprocal axes of the cell that is given, where a distortion would double the primitive cell, the phonons are merely interpolated, so an instability there could be missed.", "The remaining notes are on the crystal's structure and ground state.", "The crystal lies 41 meV per atom above another structure of this formula, one from the Materials Project in space group Cmcm."]}, "run_times": {"this_property": ["r²SCAN single point (2 atoms, 256 k-points): 3 s on 4 vCPUs (Intel Xeon).", "r²SCAN relaxation, 2 runs (2 atoms): 7 s (2,048 k-points, 3 steps) and 9 s (4,394 k-points, 2 steps) on 4 vCPUs (Intel Xeon).", "r²SCAN DFPT electron–phonon coupling with its ground state, Boltzmann resistivity and Eliashberg equations (2 atoms, 1,458 k-points, 54-point q-mesh, 27,648-point fine k- and q-mesh): 2.2 min on 16 vCPUs (AMD EPYC).", "Together these used 37 vCPU-minutes."]}}